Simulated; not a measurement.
{"formula": "La3RuSb", "space_group": "Pnma", "property": "Mössbauer parameters", "of": {"nucleus": "99Ru"}, "method": {"name": "r²SCAN+rVV10", "program": "dft", "known_error": "In our tests its isomer shifts missed 11 measured ones by 0.06 mm/s on average, of a range of 1.9."}, "notes": ["The parameters are for atoms at rest. Velocities are for the γ ray of 89.4 keV. The coupling is eQVzz, for the excited level's tabulated quadrupole moment Q of +231 mb (Stone, IAEA, INDC(NDS)-0833, 2021).", "The isomer shift is against Ru metal, from the density at the nucleus by a straight line that is fitted to the measured shifts of 11 sites. Four of those are complex ions, which we calculated in salts of our own choice. We haven't compared this nucleus's calculated couplings with measured ones.", "Spin–orbit coupling is left out, which can move the gradients at and beside Sb. In our tests it moved some heavy elements' by next to nothing, and Bi's in Bi₂Se₃ by over half.", "Where the asymmetry is near 1, the signs and Vzz's axis say little."], "structure": {"cell": {"a": 8.419, "b": 4.629, "c": 15.37}, "sites": [["La", "4c", 0.0291, 0.25, 0.107], ["La", "4c", 0.1472, 0.25, 0.5063], ["La", "4c", 0.3015, 0.25, 0.7893], ["Ru", "4c", 0.1668, 0.25, 0.9316], ["Sb", "4c", 0.4156, 0.25, 0.1752]], "relaxed_in": "r²SCAN+rVV10", "starting_structure": "a calculated one from the Alexandria database"}, "values": {"sites": {"Ru": {"isomer_shift_mm_per_s": 0.31, "quadrupole_coupling_mm_per_s": 0.8, "Vzz_1e21_V_per_m2": 10.4, "asymmetry": 0.87, "Vzz_axis": "towards a neighbouring La"}}}, "ground_state": {"method": "r²SCAN+rVV10", "program": "dft", "energy_above_hull_meV_per_atom": 0, "magnetic_order": "none"}, "notes_on_the_results": {"notes": ["By Löwdin's projections, Ru's d orbitals hold 7.50 electrons, and dxy + dx²−y² − (dxz + dyz)/2 − dz² is +0.10, with z along the axis of Vzz. These counts move charge from anions to cations, so they compare only between sites with like neighbours, and to about 0.03 electron. A positive imbalance makes Vzz more positive, but uneven p orbitals, which aren't counted, often outweigh it."]}, "run_times": {"this_property": ["r²SCAN+rVV10 single point with electric field gradients, 2 runs (20 atoms): 18 s (162 k-points) and 41 s (300 k-points) on 16 vCPUs (AMD EPYC).", "r²SCAN+rVV10 single point (20 atoms, 162 k-points): 47 s on 16 vCPUs (AMD EPYC).", "Together these used 28 vCPU-minutes."]}}